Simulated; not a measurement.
{"formula": "CsBr", "space_group": "Pm-3m", "property": "a first look at the mean thermal expansion and, from orthorhombic up, each axis's", "method": {"name": "quasi-harmonic phonons in a learned potential, starting from the crystal as relaxed in r²SCAN+rVV10", "program": "the learned potential PET-OMat", "settings": {"potential": "PET-OMat"}, "run_in": "PET-OMat", "in_general": "The potential, not DFT, relaxes the crystal, whose phonons are calculated with it pulled and pushed. Grüneisen's relation gives the expansion, at the volume of 0 K. A potential's phonons can change erratically with strain. Which axis expands most is often wrong. The potential gives the forces and stresses. Our own scripts relax the crystal and take its compliance and force constants by finite differences, phonopy interpolates those, and the scripts sum over the modes."}, "values": {"mean_linear_thermal_expansion_at_300_K_by_a_learned_potential_in_10⁻⁶/K": null, "mean_linear_thermal_expansion_from_300_to_1000_K_by_a_learned_potential_in_10⁻⁶/K": null, "mean_Grüneisen_parameter_at_300_K_by_a_learned_potential": null, "thermal_pressure_coefficient_at_300_K_by_a_learned_potential_in_MPa/K": null, "Reuss_bulk_modulus_at_300_K_by_a_learned_potential_in_GPa": null, "heat_capacity_at_constant_pressure_at_300_K_by_a_learned_potential_in_J/(K·mol_of_atoms)": null, "thermal_expansion_along_a_at_300_K_by_a_learned_potential_in_10⁻⁶/K": null, "thermal_expansion_along_b_at_300_K_by_a_learned_potential_in_10⁻⁶/K": null, "thermal_expansion_along_c_at_300_K_by_a_learned_potential_in_10⁻⁶/K": null}, "structure": {"cell": {"a": 4.261}, "sites": [["Cs", "1a", 0, 0, 0], ["Br", "1b", 0.5, 0.5, 0.5]], "relaxed_in": "r²SCAN+rVV10", "starting_structure": "a measured one from the Crystallography Open Database"}, "notes_on_the_results": {"notes": ["Thermal expansion, quasi-harmonic to first order, in the learned potential PET-OMat, which learned PBE. The potential itself relaxed the crystal, to 42.36 Å³ per atom (10% more than in r²SCAN+rVV10), and every value here is for that structure, which DFT didn't relax. The expansion isn't settled, since some modes change so steeply with strain that the approximation fails by 300 K, as it does near a soft mode or in a very anharmonic crystal. Taken at face value it gives a mean linear coefficient of 75.4 × 10⁻⁶/K. The numbers that follow may be far off, and aren't counted as results. The phonons are on a dense mesh, with the crystal pulled and pushed a little. It leaves out electrons, spins, defects, melting and other changes of phase, and any anharmonicity beyond the modes' shift with strain.", "Structure as PET-OMat, and not DFT, relaxed it: {\"group\": \"Pm-3m\", \"cell\": {\"a\": 4.392}, \"sites\": [[\"Cs\", \"1a\", 0, 0, 0], [\"Br\", \"1b\", 0.5, 0.5, 0.5]]} Neighbours: Cs has 8 Br at 3.80 Å [CsBr₈ cube]. Br has 8 Cs at 3.80 Å.", "At 300 K the mean linear coefficient is 75.4 × 10⁻⁶/K. The mean coefficient is 72.6 at 100 K and 75.0 at 200 K. By 400 K its mean length has changed by over 1.7%, beyond which this first-order theory isn't trusted. At face value, and if the crystal stays solid, it gives an average of 75.7 from 300 to 1000 K, which isn't counted as a result. The modes and the stiffness are kept as at 0 K, so a real crystal's coefficient usually rises further when hot.", "At 300 K the coefficient is the mean Grüneisen parameter, 2.77, times the heat capacity, 0.96 J/(K cm³), over three times the bulk modulus, 11.8 GPa by Reuss's bound, all at the volume that zero-point motion gives at 0 K. The first two multiply to the thermal pressure coefficient, by which the pressure rises at fixed volume: 2.67 MPa/K.", "The lowest third of the modes, at 33 cm⁻¹ on average and with 75% of their kinetic energy on Cs, have a Grüneisen parameter of 3.47, and add 31.6 × 10⁻⁶/K to the mean coefficient. For the middle third (51 cm⁻¹, 54% on Cs) those are 2.48 and 22.6, and for the highest (69 cm⁻¹, 78% on Br) 2.34 and 21.2.", "Zero-point motion changes the static crystal's volume by +0.76%, and warming to 300 K by a further +6.27%. That takes the bulk modulus from the static crystal's 12.2 GPa to 8.3. The heat capacity at 300 K is 24.8 J/(K·mol of atoms) at constant volume, and 29.5 at constant pressure."]}, "run_times": {"this_calculation": ["The learned potential PET-OMat, relaxation (2 atoms): 11 s on 4 vCPUs (AMD EPYC).", "The learned potential PET-OMat, relaxation, and quasi-harmonic phonons in supercells (2-atom unit cell): 20 s on 4 vCPUs (AMD EPYC).", "Together these used 2.1 vCPU-minutes."]}}